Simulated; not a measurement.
{"formula": "Cs2CaSnBr6", "space_group": "Fm-3m", "property": "relaxed structure and formation energy", "method": {"name": "r²SCAN+rVV10", "program": "dft"}, "notes": ["A learned potential took the relaxation's first steps, and DFT finished it. No distortion of lower symmetry was looked for, except any that an order of spins or orbitals brings, so the crystal may be unstable against one.", "The values with spin–orbit coupling rest on a further run, with no atom moved. All the others leave it out.", "The hull is built from a list of measured and predicted phases of these elements, in the same method. Most of those were relaxed by a learned potential and then loosely by DFT, which in a few left the potential's cell as it was.", "The formation energy is relative to bcc Cs, fcc Ca, grey Sn and solid Br₂.", "Our list of phases has no other structure of this formula, so none was compared.", "The gap of a halide in r²SCAN+rVV10 is typically 25 to 35% too narrow, by our tests."], "values": {"formation_energy_eV_per_atom": -1.783, "energy_above_hull_meV_per_atom": 24, "cohesive_energy_eV_per_atom": 3.4, "band_gap_eV": 3.42, "gap_is_direct": true, "least_direct_gap_eV": 3.42, "density_g_per_cm3": 3.98, "volume_Å3_per_atom": 37.76, "magnetic_order": "none", "formation_energy_with_spin_orbit_eV_per_atom": -1.777, "band_gap_with_spin_orbit_eV": 3.33, "least_direct_gap_with_spin_orbit_eV": 3.33, "dimensions_of_bonding": 3, "is_polar": false, "nearest_neighbours_Å": {"Ca–Br": 2.83, "Sn–Br": 2.91, "Cs–Br": 4.06}, "neighbours": {"Cs": "12 Br at 4.06 Å [CsBr₁₂ cuboctahedron]", "Ca": "6 Br at 2.83 Å [CaBr₆ octahedron]", "Sn": "6 Br at 2.91 Å [SnBr₆ octahedron]", "Br": "1 Ca at 2.83 Å, 1 Sn at 2.91 Å and 4 Cs at 4.06 Å"}, "lowest_mixture_of_other_formulas": [{"formula": "CsCaBr3", "space_group": "I4/mcm", "share_of_atoms": 0.5, "formation_energy_eV_per_atom": -2.256, "structure_is_by_analogy": true}, {"formula": "CsSn2Br5", "space_group": "I4/mcm", "share_of_atoms": 0.343, "formation_energy_eV_per_atom": -1.18, "structure_is_from": "the Materials Project"}, {"formula": "Cs4SnBr6", "space_group": "R-3c", "share_of_atoms": 0.157, "formation_energy_eV_per_atom": -1.741, "structure_is_by_analogy": true}], "energy_above_that_mixture_meV_per_atom": 24}, "structure": {"cell": {"a": 11.473}, "sites": [["Cs", "8c", 0.25, 0.25, 0.25], ["Ca", "4a", 0, 0, 0], ["Sn", "4b", 0.5, 0.5, 0.5], ["Br", "24e", 0.2466, 0, 0]], "relaxed_in": "r²SCAN+rVV10", "before_relaxation": {"source": "a calculated one from the Alexandria database", "space_group": "Fm-3m", "cell": {"a": 11.694}, "sites": [["Cs", "8c", 0.25, 0.25, 0.25], ["Ca", "4a", 0, 0, 0], ["Sn", "4b", 0.5, 0.5, 0.5], ["Br", "24e", 0.2467, 0, 0]]}}, "notes_on_the_results": {"notes": ["Through its 6 Br, Ca shares corners with 6 Sn. Through its 6 Br, Sn shares corners with 6 Ca. That count leaves out Cs.", "No moments survive from a start with parallel spins.", "The band gap is direct, at L."], "on_the_method": {"known_error": "On compounds with a large volume per atom in our tests, it missed measured formation enthalpies by 0.06 eV per atom and volumes by 1.7% on average. Its competing phases and elements may have used any of our builds. Put on one zero, their energies agreed within 0.13 meV per atom in nine of ten, but about one magnetic run in fifty ended in another state."}}, "run_times": {"relaxation_and_ground_state": ["The learned potential PET-MAD, first guess at the structure, which DFT may not use (10 atoms): 14 s on 4 vCPUs (AMD EPYC).", "r²SCAN+rVV10 single point, 2 runs (10 atoms): 8 s (16 k-points) and 18 s (3×3×3 k-mesh, spin-polarised) on 4 vCPUs (Intel Xeon).", "r²SCAN+rVV10 relaxation (10 atoms, 3×3×3 k-mesh, 5 steps): 12 s on 4 vCPUs (Intel Xeon).", "r²SCAN+rVV10 relaxation (10 atoms, 5×5×5 k-mesh, 2 steps): 5 s on 16 vCPUs (Intel Xeon).", "r²SCAN+rVV10 single point with band energies, 2 runs (10 atoms, 3×3×3 k-mesh, bands at 22 k-points): 16 to 18 s each on 4 vCPUs (Intel Xeon).", "r²SCAN+rVV10+SOC single point with band energies (10 atoms, 16 k-points, bands at 9 k-points): 6 s on 16 vCPUs (Intel Xeon).", "Together these used 8.7 vCPU-minutes."]}}